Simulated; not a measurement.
{"formula": "Ga3AlN4", "space_group": "Pm", "property": "shifts of the vibrations at Γ with pressure", "method": {"name": "harmonic modes at Γ, from force constants by perturbation theory in r²SCAN, in cells with 2% less and more volume, with the shape and atoms relaxed", "program": "The DFT code, with our own scripts for the modes and their slopes", "known_error": "In our tests on 14 insulators without moments, half of 62 measured slopes, all under 10 cm⁻¹ per GPa, were met within 0.4, and nine in ten within 1.1."}, "notes": ["A Grüneisen parameter is −d ln ν/d ln V, and a slope is that times the frequency over the bulk modulus, both at zero pressure and 0 K.", "In our tests, two codes' Grüneisen parameters differed by up to 0.15 for lines above 170 cm⁻¹, and mostly by up to 0.4 for those from 90 to 150, and none under 90 was compared. For a line near 90 cm⁻¹ that pressure softens fast, they were −5.9 and −4.4.", "Polar modes are taken at their transverse frequencies.", "The cell's angles change too, so the axes' changes needn't add up to the volume's.", "The remaining notes are on the crystal's structure and ground state.", "The gap in r²SCAN is typically 20 to 30% too narrow, by our tests."], "structure": {"cell": {"a": 5.139, "b": 3.163, "c": 5.477, "beta": 90.04}, "sites": [["Ga", "1a", 0, 0, 0], ["Ga", "1a", 0.4994, 0, 0.6653], ["Ga", "1b", 0.0001, 0.5, 0.4964], ["Al", "1b", 0.4987, 0.5, 0.1642], ["N", "1a", 0.3819, 0, 0.0055], ["N", "1a", 0.879, 0, 0.6653], ["N", "1b", 0.3798, 0.5, 0.4909], ["N", "1b", 0.8675, 0.5, 0.1642]], "relaxed_in": "r²SCAN", "starting_structure": "a calculated one from the Materials Project"}, "values": {"highest_mode_slope_cm-1_per_GPa": 4.5, "highest_mode_gruneisen_parameter": 1.26, "least_gruneisen_parameter_of_modes_from_50_cm-1": -0.3, "modes": [{"frequency_cm-1": 144, "symmetry": "A″", "allowed_in": "Raman and infrared", "gruneisen_parameter": -0.3, "slope_cm-1_per_GPa": -0.2, "kinetic_energy_and_motion": "Ga 89%"}, {"frequency_cm-1": 158, "symmetry": "A′", "allowed_in": "Raman and infrared", "gruneisen_parameter": -0.2, "slope_cm-1_per_GPa": -0.2, "kinetic_energy_and_motion": "Ga 78%"}, {"frequency_cm-1": 163, "symmetry": "A″", "allowed_in": "Raman and infrared", "gruneisen_parameter": -0.2, "slope_cm-1_per_GPa": -0.2, "kinetic_energy_and_motion": "Ga 77%"}, {"frequency_cm-1": 199, "symmetry": "A′", "allowed_in": "Raman and infrared", "gruneisen_parameter": 0.56, "slope_cm-1_per_GPa": 0.6, "kinetic_energy_and_motion": "Ga 88%"}, {"frequency_cm-1": 252, "symmetry": "A″", "allowed_in": "Raman and infrared", "gruneisen_parameter": 0.09, "slope_cm-1_per_GPa": 0.1, "kinetic_energy_and_motion": "Al 50%, Ga 30%, N 20%"}, {"frequency_cm-1": 264, "symmetry": "A′", "allowed_in": "Raman and infrared", "gruneisen_parameter": 0.73, "slope_cm-1_per_GPa": 0.9, "kinetic_energy_and_motion": "Ga 84%"}, {"frequency_cm-1": 318, "symmetry": "A′", "allowed_in": "Raman and infrared", "gruneisen_parameter": 0.98, "slope_cm-1_per_GPa": 1.6, "kinetic_energy_and_motion": "Ga 97%"}, {"frequency_cm-1": 404, "symmetry": "A′", "allowed_in": "Raman and infrared", "gruneisen_parameter": 1.02, "slope_cm-1_per_GPa": 2.1, "kinetic_energy_and_motion": "Al 44%, Ga 38%, N 18%"}, {"frequency_cm-1": 413, "symmetry": "A′", "allowed_in": "Raman and infrared", "gruneisen_parameter": 1.07, "slope_cm-1_per_GPa": 2.2, "kinetic_energy_and_motion": "Al 44%, Ga 38%, N 18%"}, {"frequency_cm-1": 557, "symmetry": "A′", "allowed_in": "Raman and infrared", "gruneisen_parameter": 1.45, "slope_cm-1_per_GPa": 4.0, "kinetic_energy_and_motion": "N 80%; stretches Ga–N"}, {"frequency_cm-1": 566, "symmetry": "A″", "allowed_in": "Raman and infrared", "gruneisen_parameter": 1.55, "slope_cm-1_per_GPa": 4.4, "kinetic_energy_and_motion": "N 88%; stretches Ga–N"}, {"frequency_cm-1": 567, "symmetry": "A″", "allowed_in": "Raman and infrared", "gruneisen_parameter": 1.46, "slope_cm-1_per_GPa": 4.1, "kinetic_energy_and_motion": "N 85%; stretches Ga–N"}, {"frequency_cm-1": 567, "symmetry": "A′", "allowed_in": "Raman and infrared", "gruneisen_parameter": 1.52, "slope_cm-1_per_GPa": 4.3, "kinetic_energy_and_motion": "N 86%; stretches Ga–N"}, {"frequency_cm-1": 588, "symmetry": "A′", "allowed_in": "Raman and infrared", "gruneisen_parameter": 1.41, "slope_cm-1_per_GPa": 4.1, "kinetic_energy_and_motion": "N 83%; stretches Ga–N"}, {"frequency_cm-1": 605, "symmetry": "A″", "allowed_in": "Raman and infrared", "gruneisen_parameter": 1.47, "slope_cm-1_per_GPa": 4.4, "kinetic_energy_and_motion": "N 90%; stretches Ga–N"}, {"frequency_cm-1": 630, "symmetry": "A′", "allowed_in": "Raman and infrared", "gruneisen_parameter": 1.52, "slope_cm-1_per_GPa": 4.8, "kinetic_energy_and_motion": "N 71%, Al 28%; stretches Al–N"}, {"frequency_cm-1": 656, "symmetry": "A′", "allowed_in": "Raman and infrared", "gruneisen_parameter": 1.35, "slope_cm-1_per_GPa": 4.4, "kinetic_energy_and_motion": "N 94%; stretches Ga–N"}, {"frequency_cm-1": 657, "symmetry": "A″", "allowed_in": "Raman and infrared", "gruneisen_parameter": 1.62, "slope_cm-1_per_GPa": 5.3, "kinetic_energy_and_motion": "N 73%, Al 27%; stretches Al–N"}, {"frequency_cm-1": 699, "symmetry": "A′", "allowed_in": "Raman and infrared", "gruneisen_parameter": 1.29, "slope_cm-1_per_GPa": 4.5, "kinetic_energy_and_motion": "N 91%; stretches Ga–N"}, {"frequency_cm-1": 709, "symmetry": "A′", "allowed_in": "Raman and infrared", "gruneisen_parameter": 1.28, "slope_cm-1_per_GPa": 4.5, "kinetic_energy_and_motion": "N 98%; stretches Ga–N"}, {"frequency_cm-1": 716, "symmetry": "A′", "allowed_in": "Raman and infrared", "gruneisen_parameter": 1.26, "slope_cm-1_per_GPa": 4.5, "kinetic_energy_and_motion": "N 95%"}], "bulk_modulus_GPa": 201, "percent_change_of_axes_for_1_percent_of_volume": {"a": 0.33, "b": 0.34, "c": 0.33}}, "ground_state": {"method": "r²SCAN", "program": "dft", "energy_above_hull_meV_per_atom": 4, "magnetic_order": "none"}, "notes_on_the_results": {"notes": ["A separate calculation of its harmonic spectrum, by frozen waves, found no imaginary mode at its own wavevectors.", "The remaining notes are on the crystal's structure and ground state.", "An estimate puts this formula's other structure higher. It rests on a stored DFT result in the DFT code's r²SCAN."]}, "run_times": {"this_property": ["r²SCAN relaxation in a fixed cell, 7 runs (8 atoms, 400 k-points): from 8 s (1 step) to 21 s (4 steps) on 16 vCPUs (AMD EPYC), summing to 96 s.", "r²SCAN DFPT Γ-point phonons with their ground state, 3 runs (8 atoms, 168 k-points): 13 to 17 s each on 16 vCPUs (AMD EPYC), summing to 46 s.", "Together these used 38 vCPU-minutes."]}}